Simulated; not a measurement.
{"formula": "MnZrSe4", "space_group": "C2/m", "property": "band gap", "method": {"name": "HSE06, without phonons or spin–orbit coupling", "program": "dft", "known_error": "In our tests HSE06 left no gap in two magnets that are measured to have one of about 1 eV or more."}, "notes": ["The calculation keeps the crystal's symmetry, so it could miss a gap that needs orbitals or charges to order, or atoms to pair.", "The remaining notes are on the crystal's structure and ground state.", "Without a U, r²SCAN+rVV10 can turn an insulating sulfide or selenide with moments into a metal, as r²SCAN did GaV₄S₈ in our tests, though most such metals had no gap in HSE06 either.", "r²SCAN+rVV10 can give a metal moments that are too large, or that the real one lacks, and can choose the wrong order."], "structure": {"cell": {"a": 13.603, "b": 3.686, "c": 6.288, "beta": 116.79}, "sites": [["Mn", "2a", 0, 0, 0], ["Zr", "2d", 0, 0.5, 0.5], ["Se", "4i", 0.1274, 0, 0.4416], ["Se", "4i", 0.3776, 0, 0.0262]], "relaxed_in": "r²SCAN+rVV10", "starting_structure": "a calculated one from the Alexandria database"}, "values": {"band_gap_eV": 0.0}, "ground_state": {"method": "r²SCAN+rVV10", "program": "dft", "energy_above_hull_meV_per_atom": 81, "band_gap_eV": 0.0, "magnetic_order": "ferromagnetic"}, "notes_on_the_results": {"notes": ["It isn't counted as a half-metal in HSE06: the minority spin has a gap of 1.07 eV, but the Fermi level lies at or beyond its lower edge."]}, "run_times": {"this_property": ["HSE06 single point with band energies, 2 runs (6 atoms, 135 k-points, bands at 7 k-points, spin-polarised): 5.3 to 5.5 min each on 16 vCPUs (AMD EPYC).", "PBEsol+U single point, 2 runs (6 atoms, 16 k-points, spin-polarised): 7 to 9 s each on 4 vCPUs (AMD EPYC).", "PBEsol+U search for the lowest filling of the orbitals (6 atoms, 16 k-points, spin-polarised, light settings): 6 s on 4 vCPUs (AMD EPYC).", "Together these used 2.9 vCPU-hours."]}}